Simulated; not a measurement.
{"formula": "ScTiIrGa", "space_group": "P4mm", "property": "electric field gradients and quadrupole couplings", "method": {"name": "r²SCAN", "program": "dft", "known_error": "These runs use's own PAW data, which differ from the ground state's."}, "notes": ["The gradients are for atoms at rest. Vzz is the tensor's principal value of largest size. A coupling is the size of eQVzz/h, for the isotope's tabulated quadrupole moment Q (Stone, IAEA, INDC(NDS)-0833, 2021).", "Spin–orbit coupling is left out, which can move the gradients at and beside Ir. In our tests it moved some heavy elements' by next to nothing, and Bi's in Bi₂Se₃ by over half."], "caution": "Some of these results are doubtful; see the notes after them.", "structure": {"cell": {"a": 3.196, "c": 6.495}, "sites": [["Sc", "1a", 0, 0, 0], ["Ti", "1a", 0, 0, 0.4822], ["Ir", "1b", 0.5, 0.5, 0.2769], ["Ga", "1b", 0.5, 0.5, 0.7171]], "relaxed_in": "r²SCAN", "starting_structure": "a calculated one from the Alexandria database"}, "values": {"sites": {"Sc": {"Vzz_1e21_V_per_m2": -1.16, "asymmetry": 0.0, "isotope": "45Sc", "quadrupole_coupling_size_MHz": 6.15, "highest_NQR_line_MHz": 1.32}, "Ti": {"Vzz_1e21_V_per_m2": 1.59, "asymmetry": 0.0, "isotope": "49Ti", "quadrupole_coupling_size_MHz": 9.48, "highest_NQR_line_MHz": 2.03}, "Ir": {"Vzz_1e21_V_per_m2": -15.9, "asymmetry": 0.0, "Vzz_axis": "along c (towards a neighbouring Ga)", "isotope": "191Ir", "quadrupole_coupling_size_MHz": 313, "highest_NQR_line_MHz": 157}, "Ga": {"Vzz_1e21_V_per_m2": -1.17, "asymmetry": 0.0, "isotope": "69Ga", "quadrupole_coupling_size_MHz": 4.84, "highest_NQR_line_MHz": 2.42}}}, "ground_state": {"method": "r²SCAN", "program": "dft", "energy_above_hull_meV_per_atom": 80, "magnetic_order": "none"}, "notes_on_the_results": {"notes": ["By Löwdin's projections in the DFT code, Ir's d orbitals hold 8.02 electrons, and dxy + dx²−y² − (dxz + dyz)/2 − dz² is −0.07, with z along the axis of Vzz. These counts move charge from anions to cations, so they compare only between sites with like neighbours, and to about 0.03 electron. A positive imbalance makes Vzz more positive, but uneven p orbitals, which aren't counted, often outweigh it.", "The gradient at Ir is less sure than the known error says.", "At Sc, Ti and Ga, a coarser mesh of k-points may change the gradient by up to a quarter, or by 0.04 × 10²¹ V/m² where it is small."]}, "run_times": {"this_property": ["r²SCAN single point with electric field gradients (4 atoms, 15,000 k-points): 2.4 min on 4 vCPUs (Intel Xeon).", "r²SCAN single point with electric field gradients on a coarser k-mesh as a check (4 atoms, 5,832 k-points): 57 s on 4 vCPUs (Intel Xeon).", "r²SCAN single point (4 atoms, 3,150 k-points): 21 s on 4 vCPUs (AMD EPYC).", "Together these used 15 vCPU-minutes."]}}